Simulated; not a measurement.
{"material": "amorphous SiO₂/largely crystalline HfO₂ with an oxide layer of 75% Ti and 25% Te", "family": "dipole layers between amorphous silica and largely crystalline hafnia", "design": {"dopant": "Ti", "codopant": "Te", "share": 25}, "added_cations_1e14_per_cm2": {"Te": 1.81, "Ti": 5.44}, "method": "Learned potentials made this structure. NEP89 quenched the two films, and PET-MAD relaxed them, and then, with every mass set to 25 u, melted the middle of the stack at 5000 K, held it at 3200 K for 4.5 ps, cooled it to 1400 K in 9 ps and then to 100 K, and relaxed it. r²SCAN at 500 eV (PAW, Γ point, dipole correction) then relaxed it for up to 12 steps, towards 0.12 eV/Å. Atoms tagged 0 stayed where the potentials put them, and those tagged 2 moved as one body. The undoped stacks' and crystalline oxides' values were calculated beforehand in the DFT code, with the same PAW files. A threshold shift is the vacuum step of a blank, which is the same stack with a layer of HfO₂, less this stack's.", "check_against_measurements": "This method missed its check: for six elements, differences between mean shifts were 0.32 V off, where 0.25 was allowed and predicting no change gives 0.44. That supports a large change's direction, and not its size. The other quantities are unchecked. No measured shift was compared for Te. Measured with Ti alone, in other stacks: about +0.25 V for 1 nm of its oxide (Maeng et al., Applied Physics Letters 96, 082905, 2010).", "limits": "There is no silicon channel, gate metal or fixed charge, and the layer was put at the interface by hand. The potentials have no explicit long-range electrostatics. PET-MAD's energies favour large dipoles more than r²SCAN's do, so it probably exaggerates differences between layers. The slab's free faces can set its gap. The melt's height is fixed by an assumed volume for each oxide, which the added thickness mostly repeats.", "note": "This is one small glass. Its step scatters from glass to glass by 0.6 to 1.2 V, depending on the layer, so only the mean of many is a prediction. A state's shares are as the DFT code divides it among the atoms, and another division would give other shares.", "zero_of_the_shifts": "The blank only adds HfO₂ to HfO₂, which should shift nothing, yet its vacuum step lies 0.26 ± 0.05 V from that of the stack with no layer, for an unknown cause. So the zero of these shifts is unsure by about that much, and those from the blank were mostly more negative than the measured ones.", "threshold_shift_of_all_cells_V": {"mean": -0.373, "standard_error": 0.063, "cells": 126, "mean_from_the_stack_with_no_layer": -0.104}, "r2SCAN": {"vacuum_step_hafnia_less_silica_eV": -0.871, "slab_gap_eV": 2.797, "highest_filled_state_shares": {"Si": 0.0, "O": 0.95, "Hf": 0.05, "Ti": 0.0, "Te": 0.0}, "lowest_empty_state_shares": {"Si": 0.01, "O": 0.22, "Hf": 0.01, "Ti": 0.77, "Te": 0.0}, "threshold_shift_V": -0.377, "largest_force_left_eV_per_angstrom": 0.064, "dopants": {"Te": {"effective_coordination_number": 3.53, "oxygen_bond_angstrom": 1.94, "share_of_its_oxygens_on_Si": 0.86, "share_of_its_oxygens_on_Hf": 0.0}, "Ti": {"effective_coordination_number": 4.02, "oxygen_bond_angstrom": 1.837, "share_of_its_oxygens_on_Si": 0.25, "share_of_its_oxygens_on_Hf": 0.5}}, "Si_O_Si_bridges": 42, "oxygens_on_one_Si": 12, "O_O_bonds": 0}, "structure_from_the_learned_potentials": {"cell_angstrom": [10.5, 10.5, 29.0], "elements": "Si O O O O O O Si O Si O O Si O Si Si O O O O O O O Si O Si Si Si O Si O O Si O Si O O O Si Si O O O O O O Si Si O O O O O O Si Si O O O O O Si Si O O O O Si O Si O Si Hf O O Hf O O Hf Hf Hf O O Hf O O Hf O O O O O O Hf Hf O O Hf O O O O O O O O Hf O O Hf O O Hf Hf O O Hf O O O O O O Hf O Hf O O O Hf O O O Hf Hf Hf Hf O O O O O Hf Hf Ti O Ti Te Ti O O O O Ti O O O Te O O O Ti O O O O Ti O", "tags": "111010101010111010011001010101100011111010010110000111001101001101000001211112221112221121212212111211121112221221221211222121111212212121212222111111111111111111111111", "positions_angstrom": [[5.875, 6.464, 12.012], [3.966, 0.112, 10.963], [1.667, 3.057, 14.103], [4.388, 4.452, 6.043], [1.959, 9.342, 12.004], [7.135, 4.186, 5.976], [2.098, 1.543, 12.036], [8.097, 5.47, 6.352], [7.666, 1.839, 13.28], [2.338, 1.19, 5.788], [10.326, 4.356, 9.506], [5.652, 2.505, 7.42], [5.308, 6.194, 9.012], [6.141, 6.508, 10.393], [7.644, 5.728, 14.428], [0.326, 8.301, 8.412], [7.882, 8.799, 11.311], [5.387, 7.601, 8.021], [7.51, 8.94, 6.954], [6.111, 0.044, 12.537], [2.145, 6.741, 11.404], [2.685, 3.723, 7.755], [7.8, 0.941, 7.545], [1.64, 3.033, 12.464], [9.202, 10.196, 5.399], [6.082, 1.631, 12.926], [0.176, 9.542, 5.73], [1.391, 8.127, 11.134], [9.549, 5.746, 5.651], [4.676, 1.472, 10.447], [10.348, 7.985, 11.604], [5.148, 8.707, 5.759], [6.307, 1.23, 8.192], [0.181, 9.492, 7.344], [2.883, 0.139, 12.17], [2.513, 4.155, 11.644], [9.404, 8.408, 9.19], [3.826, 5.752, 9.627], [8.807, 5.023, 9.482], [5.132, 10.328, 6.015], [6.981, 5.73, 12.937], [1.743, 5.409, 5.815], [5.978, 4.854, 8.257], [0.061, 3.189, 12.007], [0.517, 6.892, 7.622], [3.656, 2.139, 9.404], [3.207, 5.556, 11.161], [0.481, 6.482, 6.048], [0.49, 7.967, 5.262], [2.345, 2.781, 5.33], [3.814, 0.568, 5.47], [6.152, 1.224, 9.771], [1.48, 8.464, 9.534], [8.078, 3.744, 10.188], [2.765, 4.144, 6.185], [6.256, 7.944, 6.69], [8.717, 6.306, 10.452], [4.439, 5.768, 12.19], [8.501, 5.274, 7.927], [5.184, 2.329, 11.767], [6.557, 0.323, 5.352], [7.849, 10.387, 6.283], [6.924, 9.152, 12.572], [3.56, 0.102, 13.622], [1.267, 0.123, 5.158], [1.087, 2.168, 9.547], [5.297, 0.058, 7.641], [2.272, 2.344, 8.501], [1.971, 1.234, 7.371], [5.749, 4.013, 6.866], [7.004, 6.656, 6.072], [9.039, 7.867, 10.663], [9.96, 2.186, 23.407], [1.764, 0.446, 20.071], [7.252, 3.903, 20.273], [0.525, 5.805, 19.624], [9.869, 9.642, 17.827], [3.562, 3.935, 23.834], [2.119, 7.434, 22.312], [4.71, 5.683, 23.4], [3.103, 3.813, 18.681], [7.037, 9.129, 17.84], [1.751, 9.082, 18.156], [9.958, 5.685, 23.415], [5.96, 5.684, 21.815], [6.002, 0.433, 23.781], [0.378, 2.125, 19.716], [1.836, 3.911, 20.244], [8.81, 7.436, 23.842], [3.982, 0.723, 16.521], [8.813, 0.442, 23.842], [1.826, 5.881, 15.118], [8.811, 3.934, 23.837], [4.709, 9.181, 23.405], [0.307, 9.193, 19.728], [0.709, 9.179, 21.83], [7.199, 2.275, 18.071], [8.895, 3.925, 17.829], [1.762, 2.33, 18.216], [0.753, 3.937, 23.78], [7.252, 7.465, 20.211], [4.909, 7.133, 19.483], [9.887, 4.003, 19.589], [3.237, 9.182, 22.018], [10.365, 8.047, 15.718], [9.952, 7.444, 19.785], [3.232, 7.576, 18.55], [8.489, 2.186, 22.018], [0.753, 0.435, 23.78], [7.375, 7.436, 22.308], [2.488, 8.925, 15.735], [3.562, 7.433, 23.832], [9.96, 9.185, 23.417], [6.407, 5.672, 19.606], [8.488, 9.188, 22.031], [3.234, 5.684, 22.016], [8.344, 0.466, 18.293], [0.716, 2.184, 21.824], [4.916, 4.258, 19.372], [6.868, 0.4, 19.952], [0.708, 5.688, 21.828], [3.24, 2.182, 22.023], [6.003, 3.94, 23.78], [6.004, 2.397, 19.668], [3.562, 0.432, 23.836], [5.997, 8.96, 19.628], [10.136, 1.204, 14.477], [4.056, 6.87, 16.838], [1.967, 7.474, 20.192], [7.376, 0.436, 22.314], [4.185, 9.495, 18.854], [8.487, 5.687, 22.027], [6.002, 7.43, 23.776], [10.495, 6.056, 15.747], [7.373, 3.937, 22.308], [2.891, 0.552, 18.203], [4.708, 2.184, 23.412], [9.238, 5.722, 14.292], [5.962, 2.19, 21.83], [10.059, 5.681, 17.677], [0.752, 7.436, 23.79], [5.963, 9.18, 21.823], [2.124, 3.933, 22.307], [2.125, 0.432, 22.309], [8.481, 0.612, 14.392], [7.952, 0.26, 16.074], [3.417, 5.555, 15.847], [5.638, 3.466, 15.681], [7.136, 8.79, 15.942], [7.917, 9.341, 13.899], [7.342, 4.245, 15.161], [9.614, 0.405, 20.002], [4.835, 4.911, 14.765], [0.775, 9.378, 16.529], [9.667, 1.975, 18.018], [10.203, 3.68, 16.099], [5.823, 7.981, 12.615], [9.841, 2.654, 10.305], [2.206, 5.71, 18.344], [5.54, 9.132, 15.407], [4.161, 1.892, 19.042], [3.854, 9.958, 15.286], [7.317, 5.169, 17.944], [7.275, 7.009, 15.4], [5.368, 2.136, 14.324], [3.458, 3.918, 16.681], [0.712, 2.295, 15.497], [1.281, 0.692, 16.387]]}, "structure_after_r2SCAN": {"cell_angstrom": [10.5, 10.5, 29.0], "elements": "Si O O O O O O Si O Si O O Si O Si Si O O O O O O O Si O Si Si Si O Si O O Si O Si O O O Si Si O O O O O O Si Si O O O O O O Si Si O O O O O Si Si O O O O Si O Si O Si Hf O O Hf O O Hf Hf Hf O O Hf O O Hf O O O O O O Hf Hf O O Hf O O O O O O O O Hf O O Hf O O Hf Hf O O Hf O O O O O O Hf O Hf O O O Hf O O O Hf Hf Hf Hf O O O O O Hf Hf Ti O Ti Te Ti O O O O Ti O O O Te O O O Ti O O O O Ti O", "tags": "111010101010111010011001010101100011111010010110000111001101001101000001211112221112221121212212111211121112221221221211222121111212212121212222111111111111111111111111", "positions_angstrom": [[5.879, 6.494, 11.968], [4.006, 0.09, 10.898], [1.823, 2.998, 14.006], [4.388, 4.452, 6.043], [2.034, 9.284, 11.997], [7.135, 4.186, 5.976], [2.065, 1.49, 11.908], [8.097, 5.47, 6.352], [7.75, 1.875, 13.1], [2.338, 1.19, 5.788], [10.333, 4.365, 9.511], [5.652, 2.505, 7.42], [5.307, 6.199, 8.995], [6.149, 6.517, 10.356], [7.79, 5.727, 14.255], [0.326, 8.301, 8.412], [7.855, 8.826, 11.202], [5.387, 7.601, 8.021], [7.51, 8.94, 6.954], [6.149, 0.069, 12.516], [2.07, 6.676, 11.363], [2.685, 3.723, 7.755], [7.8, 0.941, 7.545], [1.708, 3.0, 12.377], [9.202, 10.196, 5.399], [6.142, 1.665, 12.868], [0.176, 9.542, 5.73], [1.387, 8.108, 11.123], [9.549, 5.746, 5.651], [4.685, 1.483, 10.43], [10.333, 8.044, 11.576], [5.148, 8.707, 5.759], [6.307, 1.23, 8.192], [0.181, 9.492, 7.344], [2.91, 0.124, 12.094], [2.596, 4.11, 11.565], [9.396, 8.41, 9.154], [3.826, 5.772, 9.603], [8.816, 5.027, 9.482], [5.132, 10.328, 6.015], [7.031, 5.751, 12.816], [1.743, 5.409, 5.815], [5.978, 4.854, 8.257], [0.126, 3.241, 11.988], [0.517, 6.892, 7.622], [3.646, 2.145, 9.406], [3.207, 5.559, 11.127], [0.481, 6.482, 6.048], [0.49, 7.967, 5.262], [2.345, 2.781, 5.33], [3.814, 0.568, 5.47], [6.166, 1.247, 9.767], [1.478, 8.472, 9.53], [8.085, 3.751, 10.186], [2.765, 4.144, 6.185], [6.256, 7.944, 6.69], [8.733, 6.319, 10.436], [4.42, 5.847, 12.163], [8.501, 5.274, 7.927], [5.171, 2.339, 11.754], [6.557, 0.323, 5.352], [7.849, 10.387, 6.283], [6.95, 9.173, 12.497], [3.623, 0.19, 13.521], [1.267, 0.123, 5.158], [1.049, 2.184, 9.498], [5.297, 0.058, 7.641], [2.272, 2.344, 8.501], [1.971, 1.234, 7.371], [5.749, 4.013, 6.866], [7.004, 6.656, 6.072], [9.035, 7.884, 10.626], [10.156, 2.139, 23.198], [1.959, 0.395, 19.875], [7.46, 3.855, 20.059], [0.726, 5.753, 19.409], [10.064, 9.589, 17.636], [3.758, 3.887, 23.625], [2.315, 7.386, 22.103], [4.906, 5.636, 23.191], [3.306, 3.752, 18.478], [7.237, 9.121, 17.652], [1.946, 9.033, 17.941], [10.154, 5.638, 23.207], [6.156, 5.637, 21.606], [6.198, 0.386, 23.573], [0.58, 2.087, 19.506], [2.038, 3.849, 20.032], [9.006, 7.389, 23.634], [4.131, 0.633, 16.359], [9.009, 0.395, 23.633], [1.958, 5.82, 14.896], [9.007, 3.886, 23.629], [4.905, 9.133, 23.197], [0.51, 9.14, 19.521], [0.905, 9.131, 21.622], [7.404, 2.23, 17.875], [9.078, 3.882, 17.634], [1.962, 2.27, 17.99], [0.949, 3.889, 23.572], [7.45, 7.418, 20.001], [5.125, 7.083, 19.232], [10.093, 3.955, 19.381], [3.433, 9.135, 21.809], [10.507, 7.992, 15.517], [10.158, 7.392, 19.572], [3.425, 7.536, 18.355], [8.685, 2.139, 21.81], [0.949, 0.388, 23.572], [7.571, 7.388, 22.1], [2.64, 8.848, 15.507], [3.758, 7.386, 23.624], [10.156, 9.137, 23.209], [6.604, 5.627, 19.404], [8.684, 9.14, 21.822], [3.43, 5.636, 21.808], [8.55, 0.429, 18.102], [0.912, 2.137, 21.616], [5.126, 4.198, 19.15], [7.081, 0.359, 19.76], [0.904, 5.641, 21.62], [3.436, 2.135, 21.815], [6.199, 3.893, 23.572], [6.207, 2.353, 19.472], [3.758, 0.384, 23.628], [6.204, 8.914, 19.432], [10.251, 1.193, 14.239], [4.189, 6.866, 16.607], [2.165, 7.434, 19.984], [7.572, 0.389, 22.105], [4.377, 9.443, 18.703], [8.683, 5.639, 21.819], [6.198, 7.383, 23.568], [10.629, 6.006, 15.51], [7.569, 3.889, 22.1], [3.105, 0.488, 18.055], [4.904, 2.136, 23.204], [9.376, 5.728, 14.036], [6.158, 2.143, 21.621], [10.268, 5.627, 17.458], [0.948, 7.388, 23.581], [6.159, 9.132, 21.615], [2.32, 3.886, 22.099], [2.321, 0.385, 22.101], [8.591, 0.636, 14.196], [8.134, 0.255, 15.889], [3.562, 5.536, 15.636], [5.832, 3.528, 15.606], [7.318, 8.787, 15.761], [8.028, 9.337, 13.752], [7.523, 4.254, 14.999], [9.819, 0.375, 19.796], [5.039, 4.927, 14.631], [0.945, 9.32, 16.313], [9.882, 1.933, 17.785], [10.294, 3.655, 15.871], [5.842, 8.01, 12.571], [9.847, 2.682, 10.328], [2.419, 5.654, 18.161], [5.714, 9.115, 15.238], [4.358, 1.842, 18.86], [4.002, 9.899, 15.105], [7.499, 5.128, 17.735], [7.459, 7.006, 15.24], [5.528, 2.151, 14.307], [3.663, 3.892, 16.48], [0.812, 2.239, 15.346], [1.399, 0.624, 16.139]]}, "run_times": ["melt and quench of 2 cells with the learned potential PET-MAD, 64 runs (168 atoms): 2,744 to 5,994 s each on 4 vCPUs (AMD EPYC, Intel Xeon).", "r²SCAN relaxation, 128 runs (168 atoms): 97 to 1,153 s each on 16 vCPUs (AMD EPYC, Intel Xeon).", "HSE06 single point, 4 runs (168 atoms): 422 to 689 s each on 16 vCPUs (AMD EPYC, Intel Xeon)."]}